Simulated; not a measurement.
{"formula": "TiAgZn", "space_group": "P4/nmm", "property": "optical response and colour of a metal", "method": {"name": "r²SCAN", "program": "dft", "known_error": "In our tests on 21 metals, its reflectance near 633 nm missed the measured one by 4 percentage points in the median, but by 19 to 28 in copper, TiN and AuAl₂, and in an earlier test by 38 in VN."}, "notes": ["The spectrum is that of independent particles, without local fields or spin–orbit coupling. The free electrons' damping isn't calculated, but taken as 0.1 eV. The transitions between bands are smeared by 0.1 eV, and their lifetimes, which would smooth peaks and dips, are left out.", "A reflectance is a flat surface's at normal incidence, and the colour is that of its mirror reflection in daylight. They and ε are means over polarisations. The film is free-standing and has that mean ε, and the sunlight is AM1.5G. The sphere is far smaller than the wavelength, and a value for a range is a mean over photon energy.", "r²SCAN puts the filled d bands of Ag too high, so any transitions from them begin too low, in a true metal by some tenths of an eV. These are the figures of the magnetic order that is given, and can change much with that order. The plasma energy and colour can be far off if the moments are false.", "The lowest plasmon is taken as the first energy at which ε₁ rises through zero with an ε₂ under 2, or under 5 if that zero is sharp. The strongest peak of energy loss can lie far higher. Over 8 eV ε₁ often grazes zero, so the plasmon can be many eV wide, and another zero could have counted. Its energy hasn't been tested against measurement."], "caution": "The crystal's structure or ground state is in some doubt; see the notes after the results.", "structure": {"origin_choice": 2, "cell": {"a": 2.816, "c": 12.212}, "sites": [["Ti", "2c", 0.25, 0.25, 0.0885], ["Ag", "2c", 0.25, 0.25, 0.4115], ["Zn", "2c", 0.25, 0.25, 0.7464]], "relaxed_in": "r²SCAN", "starting_structure": "a calculated one from the Alexandria database"}, "values": {"unscreened_plasma_energy_of_free_electrons_eV": 3.99, "least_unscreened_plasma_energy_over_polarisations_eV": 2.9, "polarisation_of_plasmon_and_onset": "across c", "lowest_plasmon_eV": 11.98, "interband_onset_eV": null, "reflectance_percent": {"450 nm": 53, "550 nm": 64, "633 nm": 64, "650 nm": 64}, "permittivity_at_633_nm": {"ε1": -6.7, "ε2": 22}, "interband_ε2": {"0.5 eV": 75, "0.75 eV": 57, "1 eV": 57, "1.25 eV": 44, "1.5 eV": 34, "2 eV": 22, "3 eV": 13, "5 eV": 6.2}, "plasmonic_quality_−ε1/ε2_at_633_nm": 0.3, "colour_CIELAB": {"L*": 84, "a*": -2, "b*": 9, "C*": 9}, "sunlight_absorbed_by_an_opaque_piece_percent": 35, "daylight_through_a_10_nm_film_percent": 22, "width_of_hyperbolic_range_eV": 0.0, "absorption_of_a_small_sphere_in_water_um2_per_um3": {"400 to 700 nm": 17, "700 to 1350 nm": 3.7}, "mean_interband_ε2_from_800_to_2500_nm": 52}, "ground_state": {"method": "r²SCAN", "program": "dft", "energy_above_hull_meV_per_atom": 68, "magnetic_order": "antiferromagnetic"}, "notes_on_the_results": {"notes": ["The free electrons' plasma energy is 3.99 eV (4.4 across c and 2.9 along c). The plasmon is given for light polarised across c, where the crystal conducts best. With the transitions between bands, the lowest plasmon lies at 11.98 eV, where that polarisation's ε₁ rises through zero and ε₂, with the free electrons' part, is 1.2.", "For light polarised across c, the ε₂ of the transitions between bands is already over 1 at 0.3 eV, the lowest energy that is looked at, so no onset is given. A clear window, in which it stays under 1 just above the plasmon, is looked for only where the plasmon lies under 5 eV.", "At 633 nm, by axis, ε is −2.5 + 26i across c and −15 + 15i along c. Depending on the polarisation, it reflects 60% across c and 73% along c, a contrast of 13 points.", "The absorption of a small sphere of it in water has no strong, clear peak between 0.5 and 5 eV, but rises to 82 μm² per μm³ by 5 eV. The sphere's plasmon needs ε₁ near −3.5 and a small ε₂.", "From 0.3 eV, the lowest energy that is looked at, to 1.00 eV, ε₁ is negative for one polarisation and positive for another, and that is the widest of several such stretches. But to count as hyperbolic it has to be larger in size than ε₂ in both, and no such range is 0.05 eV wide. Within that stretch it comes nearest at 0.42 eV, where ε is −58 + 100i across c and 37 + 98i along c.", "The remaining notes are on the crystal's structure and ground state.", "Only some starts reach its moments, and DFT often gives such a metal moments that the real one lacks, so this one's may not be real."]}, "run_times": {"this_property": ["r²SCAN single point with independent-particle optics (6 atoms, 900 k-points, 450-point k-mesh for the optics, 85 bands, k·p interpolation between the k-points, spin-polarised): 2.2 min on 4 vCPUs (AMD EPYC)."]}}